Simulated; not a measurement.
{"formula": "La2Au6Ga", "space_group": "P-3m1", "property": "electric field gradients and quadrupole couplings", "method": {"name": "r²SCAN", "program": "dft", "known_error": "These runs use's own PAW data, which differ from the ground state's."}, "notes": ["The gradients are for atoms at rest. Vzz is the tensor's principal value of largest size. A coupling is the size of eQVzz/h, for the isotope's tabulated quadrupole moment Q (Stone, IAEA, INDC(NDS)-0833, 2021).", "Spin–orbit coupling is left out, which can move the gradients at and beside Au. In our tests it moved some heavy elements' by next to nothing, and Bi's in Bi₂Se₃ by over half."], "caution": "Some of these results are doubtful; see the notes after them.", "values": {"sites": {"La": {"Vzz_1e21_V_per_m2": -3.81, "asymmetry": 0.0, "isotope": "139La", "quadrupole_coupling_size_MHz": 19.0, "highest_NQR_line_MHz": 4.07}, "Au": {"Vzz_1e21_V_per_m2": -9.08, "asymmetry": 0.59, "Vzz_axis": "at 25° to its shortest bond (to Ga)", "isotope": "197Au", "quadrupole_coupling_size_MHz": 120, "highest_NQR_line_MHz": 63.5}, "Ga": {"Vzz_1e21_V_per_m2": 1.29, "asymmetry": 0.0, "isotope": "69Ga", "quadrupole_coupling_size_MHz": 5.32, "highest_NQR_line_MHz": 2.66}}}, "structure": {"cell": {"a": 6.339, "c": 5.609}, "sites": [["La", "2d", "1/3", "2/3", 0.1715], ["Au", "6i", 0.18, 0.82, 0.6879], ["Ga", "1a", 0, 0, 0]], "relaxed_in": "r²SCAN", "starting_structure": "a calculated one from the Alexandria database"}, "ground_state": {"method": "r²SCAN", "program": "dft", "energy_above_hull_meV_per_atom": 49, "magnetic_order": "none"}, "notes_on_the_results": {"notes": ["By Löwdin's projections in the DFT code, Au's d orbitals hold 9.66 electrons, and dxy + dx²−y² − (dxz + dyz)/2 − dz² is −0.01, with z along the axis of Vzz. These counts move charge from anions to cations, so they compare only between sites with like neighbours, and to about 0.03 electron. A positive imbalance makes Vzz more positive, but uneven p orbitals, which aren't counted, often outweigh it.", "The gradient at Au is less sure than the known error says. Those of linear gold(I) were 11 to 38% too small, and those of square-planar gold(III) up to 1.9 mm/s off, most of all where the measured one is near zero.", "At La and Ga, a coarser mesh of k-points may change the gradient by up to a quarter, or by 0.04 × 10²¹ V/m² where it is small."]}, "run_times": {"this_property": ["r²SCAN single point with electric field gradients (9 atoms, 2,535 k-points): 45 s on 4 vCPUs (AMD EPYC).", "r²SCAN single point with electric field gradients on a coarser k-mesh as a check (9 atoms, 1,152 k-points): 59 s on 4 vCPUs (Intel Xeon).", "r²SCAN single point (9 atoms, 576 k-points): 42 s on 4 vCPUs (AMD EPYC).", "Together these used 9.7 vCPU-minutes."]}}